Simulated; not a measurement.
{"formula": "La3Ir2PtZn3", "space_group": "P-62m", "property": "orbital make-up of the electronic states", "method": {"name": "r²SCAN, with Löwdin's projections of the states", "program": "our DFT code", "known_error": "In our tests on 61 crystals, our DFT code and VASP agreed within 0.05 eV on a centre and 1 point on a share nine times in ten, but another choice of orbitals often changes a share by 10 to 60% of itself, and typically moves a centre by 0.1 eV, or by 0.3 for an early metal's d and 0.7 for a metal's p."}, "notes": ["Our DFT code projects the states on free atoms' orbitals, made orthogonal by Löwdin's method, and our own script averages over energy, so counts and shares are approximate.", "A shell's centre is the mean energy of the middle 80% of its filled states, over all its element's atoms, and its marks are the means around their 10% and 90% points. Its count includes its share of the bonds, so a formally empty shell has one too.", "In our tests against measurement (in arXiv:1505.05245 and arXiv:2007.11150), r²SCAN put the d states of Zn and Cd 1.6 to 3.2 eV too high.", "Energies are from the Fermi level, and states are counted down to −12 eV, or −17 for La 5d and Zn 3d. A shell may have gaps between its marks, so its centre is a mean and needn't be a level. Weight in a distant band can pull a mark far out, and the centre too.", "Densities of states are of both spins, and are converged to about 5%, except beside narrow peaks and in dips. Those at the Fermi level are averaged over about 0.1 eV, so beside a steep edge they take in its tail.", "The rest of the states lies in shells that aren't named, such as most elements' outer s, or in no orbital, as between the atoms. Most metals' empty p shells aren't projected on, so their neighbours' counts and shares take in part of that weight.", "The d shell of La is wide enough to take in part of the neighbours' states, so its weight in the filled states and at the Fermi level can be too high.", "The f shell of La is empty in the free atom, so its count is mixed in from other states, and its weight in the filled states and at the Fermi level depends much on the projection.", "These states are calculated without spin–orbit coupling, which would split Ir 5d and Pt 5d."], "values": {"filled_shells": {"La 5d": {"electrons_per_atom": 2.4, "centre_eV": -2.74, "lower_mark_eV": -5.4, "upper_mark_eV": -0.5}, "La 4f": {"electrons_per_atom": 0.2, "centre_eV": -2.01, "lower_mark_eV": -3.8, "upper_mark_eV": -0.4}, "Ir 5d": {"electrons_per_atom": 8.2, "centre_eV": -2.39, "lower_mark_eV": -3.5, "upper_mark_eV": -1.5}, "Pt 5d": {"electrons_per_atom": 9.2, "centre_eV": -3.33, "lower_mark_eV": -5.0, "upper_mark_eV": -2.3}, "Zn 3d": {"electrons_per_atom": 10.0, "centre_eV": -7.26, "lower_mark_eV": -7.5, "upper_mark_eV": -7.1}}, "states_at_the_fermi_level_per_eV_per_atom": 0.52, "mean_states_per_eV_per_atom_in_ranges_from_the_fermi_level": {"−1.5 to 0 eV": 0.43, "−0.3 to 0 eV": 0.48, "0 to 0.3 eV": 0.56, "0 to 1.5 eV": 0.61}, "shares_at_the_fermi_level_percent": {"La 5d": 45, "Ir 5d": 12, "La 4f": 6, "Pt 5d": 3, "the rest": 34}, "states_at_the_fermi_level_per_eV_per_atom_of_its_element": {"La 5d": 0.71, "La 4f": 0.089, "Ir 5d": 0.28, "Pt 5d": 0.14, "Zn 3d": 0.007}}, "structure": {"cell": {"a": 7.366, "c": 4.035}, "sites": [["La", "3f", 0.4201, 0, 0], ["Ir", "2d", "1/3", "2/3", 0.5], ["Pt", "1a", 0, 0, 0], ["Zn", "3g", 0.766, 0, 0.5]], "relaxed_in": "r²SCAN", "starting_structure": "a calculated one from the Open Quantum Materials Database"}, "ground_state": {"method": "r²SCAN", "program": "our DFT code", "energy_above_hull_meV_per_atom": 10, "magnetic_order": "none"}, "notes_on_the_results": {"notes": ["Within 1.5 eV of the Fermi level the density of states, per eV and atom and averaged over about 0.1 eV, is highest (0.76) at +0.45 eV. It stays above half of that from −0.28 to +1.48 eV. Within 1.5 eV of the Fermi level it is lowest (0.28) at −0.45 eV."]}, "run_times": {"this_property": ["Our DFT code, r²SCAN single point with density of states (9 atoms, 324 k-points, 1,936-point k-mesh for the density of states): 26 s on 16 vCPUs (AMD EPYC)."]}}